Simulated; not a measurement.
{"formula": "Sn3As4", "space_group": "C2/m", "property": "electric field gradients and quadrupole couplings", "method": {"name": "r²SCAN+rVV10", "program": "dft", "known_error": "In our tests on 74 crystals, 83 quadrupole couplings of various elements lay typically 10% from the measured ones, and within 25% four times in five, though small ones can be far off."}, "notes": ["The gradients are for atoms at rest. Vzz is the tensor's principal value of largest size. A coupling is the size of eQVzz/h, for the isotope's tabulated quadrupole moment Q (Stone, IAEA, INDC(NDS)-0833, 2021). A site's number counts its element's sites in the structure's order.", "Spin–orbit coupling is left out, which can move the gradients at and beside Sn. In our tests it moved some heavy elements' by next to nothing, and Bi's in Bi₂Se₃ by over half."], "caution": "Some of these results are doubtful; see the notes after them.", "values": {"sites": {"Sn1": {"Vzz_1e21_V_per_m2": 7.85, "asymmetry": 0.27}, "Sn2": {"Vzz_1e21_V_per_m2": -1.85, "asymmetry": 0.87}, "As1": {"Vzz_1e21_V_per_m2": 9.5, "asymmetry": 0.58, "Vzz_axis": "along a", "isotope": "75As", "quadrupole_coupling_size_MHz": 71.4, "highest_NQR_line_MHz": 37.6}, "As2": {"Vzz_1e21_V_per_m2": -2.89, "asymmetry": 0.72, "Vzz_axis": "at 18° to its shortest bond (to Sn)", "isotope": "75As", "quadrupole_coupling_size_MHz": 21.7, "highest_NQR_line_MHz": 11.8}}}, "structure": {"cell": {"a": 14.667, "b": 3.991, "c": 6.812, "beta": 116.31}, "sites": [["Sn", "2a", 0, 0, 0], ["Sn", "4i", 0.3102, 0, 0.2674], ["As", "4i", 0.0722, 0, 0.465], ["As", "4i", 0.3529, 0, 0.9247]], "relaxed_in": "r²SCAN+rVV10", "starting_structure": "a calculated one from the Open Quantum Materials Database"}, "ground_state": {"method": "r²SCAN+rVV10", "program": "dft", "energy_above_hull_meV_per_atom": 70, "magnetic_order": "none"}, "notes_on_the_results": {"notes": ["By Löwdin's projections, As1's p orbital along the axis of Vzz holds 1.00 electrons, and the two across it 1.22 each on average; As2's p orbital along the axis of Vzz holds 1.21 electrons, and the two across it 1.18 each on average. These counts move charge from anions to cations, so they compare only between sites with like neighbours, and to about 0.03 electron. In our tests such counts followed large changes of a gradient, but not always those of about 10%.", "At Sn1 and Sn2, a coarser mesh of k-points may change the gradient by up to a quarter, or by 0.04 × 10²¹ V/m² where it is small.", "Where the asymmetry is near 1, Vzz's sign and axis say little.", "The remaining notes are on the crystal's structure and ground state.", "Another structure of this formula, one from the Materials Project in space group P-43m, lies 56 meV per atom below the crystal."]}, "run_times": {"this_property": ["r²SCAN+rVV10 single point with electric field gradients, 2 runs (7 atoms): 18 s (1,080 k-points) and 39 s (2,304 k-points) on 16 vCPUs (Intel Xeon).", "r²SCAN+rVV10 single point (7 atoms, 512 k-points): 14 s on 16 vCPUs (Intel Xeon).", "Together these used 19 vCPU-minutes."]}}